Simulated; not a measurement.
{"material": "amorphous Ga₉₅In₅ oxide", "nominal_atomic_percent": {"Ga": 38.0, "In": 2.0, "O": 60.0}, "how_its_cells_were_made": "The learned potential PET-MAD-S 1.6 cooled 6 melts of about 100 atoms (starting temperature 2800 to 3300 K) at 61 to 72 K/ps, with its pressure corrected to DFT's, to 45% of their starting temperature, and then to 300 K in a few ps. VASP, in r²SCAN+rVV10 without spin, then relaxed each glass's atoms and volume at 0 K. Springs kept the hot anions from pairing. So fast a quench leaves more disorder than a real glass has, and the composition may really crystallise or unmix.", "cell": "Number 5 of 6. One cell's values scatter about the glass's.", "atoms_in_the_cell": {"Ga": 38, "In": 2, "O": 60}, "structure": {"method": "A learned potential's quench, last relaxed in r²SCAN+rVV10 by our DFT code.", "cubic_cell_side_angstrom": 10.461, "positions_angstrom": {"Ga": [[9.32, 3.99, 2.91], [9.31, 0.35, 7.9], [0.16, 9.49, 10.44], [1.38, 6.99, 1.51], [6.65, 3.73, 6.83], [5.2, 0.56, 1.52], [1.46, 5.16, 9.06], [2.32, 1.39, 0.5], [9.67, 3.35, 10.33], [3.04, 5.87, 6.86], [5.78, 9.07, 3.73], [9.37, 2.85, 5.82], [8.83, 6.64, 0.72], [2.07, 1.95, 5.06], [1.74, 2.45, 7.94], [1.22, 4.64, 5.01], [10.38, 7.2, 6.77], [0.55, 9.14, 4.74], [3.1, 6.92, 4.18], [5.21, 1.16, 5.14], [7.64, 0.67, 0.01], [1.83, 10.08, 7.74], [1.67, 4.2, 1.99], [6.25, 6.13, 10.01], [3.11, 8.03, 9.51], [2.81, 10.03, 3.16], [6.6, 5.36, 2.7], [9.08, 6.37, 4.13], [4.72, 7.83, 1.42], [7.23, 2.04, 3.28], [8.06, 10.04, 5.42], [4.71, 8.8, 6.76], [8.67, 5.49, 8.32], [6.48, 3.28, 9.62], [7.34, 8.64, 8.48], [6.78, 6.75, 6.0], [4.7, 3.4, 1.64], [4.76, 4.08, 4.8]], "In": [[10.04, 0.97, 2.71], [4.85, 0.81, 8.56]], "O": [[7.54, 3.77, 2.45], [1.45, 9.01, 9.29], [0.87, 8.95, 6.57], [2.76, 6.52, 8.58], [8.95, 5.02, 10.22], [2.92, 1.47, 9.26], [3.86, 2.43, 4.92], [9.44, 5.87, 2.36], [10.45, 6.18, 8.37], [2.93, 3.0, 1.27], [2.86, 8.01, 0.96], [5.52, 4.36, 0.31], [1.55, 3.37, 3.69], [2.53, 1.06, 6.7], [9.07, 10.13, 9.71], [8.52, 9.28, 7.18], [2.56, 4.18, 7.77], [0.68, 3.39, 9.27], [5.39, 0.08, 6.64], [6.83, 8.5, 5.1], [9.48, 10.02, 4.17], [10.28, 7.93, 0.98], [4.93, 7.41, 10.13], [4.67, 7.46, 3.22], [9.05, 2.36, 3.98], [6.02, 7.73, 7.5], [1.91, 5.95, 2.95], [0.75, 0.49, 1.02], [3.73, 7.51, 5.9], [4.3, 10.12, 4.21], [1.46, 5.41, 0.5], [10.39, 3.16, 1.61], [7.91, 7.26, 9.57], [9.94, 7.64, 4.95], [8.16, 2.38, 9.8], [5.65, 1.59, 0.06], [6.82, 4.97, 8.68], [1.31, 6.15, 6.05], [5.83, 9.33, 1.85], [3.23, 5.13, 5.08], [6.91, 6.54, 1.34], [3.67, 9.36, 8.24], [5.78, 2.62, 8.03], [6.33, 2.85, 5.11], [5.41, 1.98, 2.64], [6.54, 10.08, 9.32], [6.79, 0.42, 4.24], [5.65, 5.17, 6.16], [4.92, 4.66, 3.01], [1.44, 0.58, 3.94], [0.51, 0.91, 8.24], [9.79, 4.7, 4.62], [3.39, 0.22, 1.52], [0.78, 2.97, 6.1], [8.65, 1.21, 6.41], [8.46, 6.56, 6.79], [7.29, 6.08, 4.24], [8.49, 3.86, 7.09], [8.07, 0.95, 1.8], [1.95, 8.47, 3.64]]}}, "density": {"method": "The volume that VASP's r²SCAN+rVV10 gave after the learned potential's quench.", "known_error": "It was 4% from the measured density (root mean square) in 45 oxide glasses and dense films.", "g_per_cm3": 5.57}, "thermal_conductivity": {"method": "Calculated by the harmonic theory of Allen and Feldman, in r²SCAN+rVV10 without spin, by our plane-wave PAW DFT code. That relaxed the cell's atoms again at its volume, to 0.003 eV/Å, and found its force constants by perturbation theory, at 500 eV and Γ. They were interpolated to 4×4×4 wavevectors, with the long-ranged forces of the Born charges. A mode's diffusivity sums its couplings to the others by the heat flux, and we gave that sum's delta function a Gaussian's standard deviation of 1.1 meV, which is four spacings of the lower half of the modes. The modes have Bose–Einstein statistics, and the structure is frozen at every temperature. Anharmonicity, the long free paths of sound waves, any electrons' heat and a film's interfaces are left out.", "known_error": "It usually reads low, and it failed its check on films. For about 55 bulk oxide glasses at room temperature, it gave a median 0.8 of the measured value, and 0.65 to 1.1 for eight in ten. About a quarter of those were measured as diffusivities, which we multiplied by our own heat capacities. For 19 oxide and nitride films the median was 0.8 too, but that range was 0.5 to 1.6, and it predicted the changes between one laboratory's films no better than assuming none. In–Zn and In–Ga–Zn oxides read 0.45 to 0.75, and no oxide of Hf or Zr could be checked. Other temperatures are nearly unchecked, and the cold values can be much lower still, as Si₃N₄'s was at 100 K.", "at_300_k_w_per_m_k": 0.977, "along_x_y_and_z_at_300_k_w_per_m_k": [0.882, 1.04, 1.01], "by_temperature_w_per_m_k": {"100 K": 0.508, "150 K": 0.696, "200 K": 0.824, "250 K": 0.914, "300 K": 0.977, "400 K": 1.06, "500 K": 1.1, "600 K": 1.12}}, "dielectric_response": {"method": "Perturbation theory in r²SCAN+rVV10 by our DFT code, on a shifted 2×2×2 mesh, with the ions' part from the harmonic modes at Γ. One soft mode can dominate that part in a cell.", "known_error": "These weren't themselves checked against measurements. In 356 oxide cells both constants were a median 2% above those of a method in VASP, whose static constant erred by about 25% against measured oxides. That one was 1.6 to 1.8 times too high for five of nine films with much La or Zr, and only 0.4 to 0.6 of the four highest measured constants, those of Nb₂O₅, SrTa₂O₆, LaLuO₃ and a bismuth borate.", "electronic_dielectric_constant": 3.73, "static_dielectric_constant": 12.0, "mean_born_charges_e": {"Ga": 3.01, "In": 3.38, "O": -2.02}}, "run_times": ["r²SCAN+rVV10 relaxation, perturbation theory with a field and Allen–Feldman sums in our DFT code (100 atoms): 518 s on 16 vCPUs (AMD EPYC)."]}